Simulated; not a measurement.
{"formula": "HgZn(SeCN)4", "space_group": "I-4", "property": "refractive index and optical absorption", "method": {"name": "r²SCAN by independent particles, moved to HSE06's gap, without excitons, local fields, phonons or spin–orbit coupling", "program": "dft", "known_error": "In our tests on 54 crystals with direct gaps over 1.2 eV, it missed the refractive index measured below the gap by 3% on average, while Abbe numbers were about a quarter too high, and absorption near the edge was often only half the measured."}, "notes": ["Local fields, which are strong in a molecule or a molecular ion, would lower the index most along its bonds, and can halve the birefringence. If p, d or f levels of Hg form a band edge, spin–orbit coupling mixes them, which can brighten a weak or forbidden transition, though not one that parity forbids.", "The onsets share the error of HSE06's gap. In our tests on 150 semiconductors to which it gave 1 to 4 eV, HSE06 missed the measured gap by 0.3 eV on average, and was up to about 1 eV too narrow in ionic ones.", "Coordinates of k are in the reciprocal axes of the conventional cell.", "The remaining notes are on the crystal's structure and ground state.", "The gap in r²SCAN is typically 20 to 30% too narrow, by our tests."], "structure": {"cell": {"a": 11.3, "c": 4.882}, "sites": [["Hg", "2a", 0, 0, 0], ["Zn", "2c", 0, 0.5, 0.25], ["C", "8g", 0.0693, 0.2839, 0.8912], ["N", "8g", 0.0414, 0.3653, 0.0213], ["Se", "8g", 0.1152, 0.1601, 0.6865]], "relaxed_in": "r²SCAN", "starting_structure": "a measured one from the Crystallography Open Database"}, "values": {"refractive_index_at_long_wavelengths": 2.01, "electronic_permittivity": 4.05, "refractive_index_at_589_nm": 2.11, "refractive_index_at_589_nm_by_polarisation": {"across c": 2.16, "along c": 2.0}, "birefringence_at_long_wavelengths": 0.121, "birefringence_at_589_nm": 0.157, "abbe_number": 13, "onset_of_direct_absorption_at_1_per_μm_eV": 3.65, "onset_above_band_gap_eV": 0.35, "onset_of_direct_absorption_at_10_per_μm_eV": 3.69, "direct_absorption_at_589_nm_per_μm": 0, "efficiency_of_an_ideal_solar_cell_0.5_μm_thick_by_direct_absorption_percent": 0.6}, "ground_state": {"method": "r²SCAN", "program": "dft", "energy_above_hull_meV_per_atom": 345, "magnetic_order": "none"}, "notes_on_the_results": {"notes": ["Every transition is moved up by 0.72 eV, which makes the least direct gap 3.65 eV, as in HSE06. The band gap in HSE06 is 3.30 eV, and without phonons nothing is absorbed between the two.", "The transition across r²SCAN's least direct gap, at a point near k = (0, 0, 0.27), is weak: its Kane energy 2|p|²/m is 0.24 eV, as a mean over polarisations (0.00 across c and 0.71 along c). The first transition at that point whose mean Kane energy is 1 eV or more lies 0.17 eV higher. But absorption is strong just above that gap, so the transition across the least direct gap doesn't describe the edge.", "Up to 11 eV, the mean ε₂, smoothed by 0.1 eV, has 6 peaks, of which the lowest in energy and the most prominent are 3.9 at 3.9 eV, 5.9 at 4.5 eV, 7.9 at 5.9 eV and 3.2 at 8.8 eV."]}, "run_times": {"this_property": ["HSE06 single point with band energies (14 atoms, 45 k-points, bands at 5 k-points): 37 s on 16 vCPUs (AMD EPYC).", "r²SCAN single point with independent-particle optics (14 atoms, 81 k-points, 125 bands, k·p interpolation between the k-points): 51 s on 4 vCPUs (AMD EPYC).", "r²SCAN single point with independent-particle optics (14 atoms, 81 k-points, 1 k-point for the optics, 27 empty bands): 30 s on 4 vCPUs (AMD EPYC).", "Together these used 15 vCPU-minutes."]}}